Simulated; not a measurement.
{"formula": "Tl2Te3", "space_group": "Cc", "property": "relaxed structure and ground state", "method": {"name": "LDA", "program": "dft", "in_general": "The crystal is relaxed with density functional theory in a plane-wave PAW code, using LDA, the local density approximation, with spin. DFT starts from a learned potential's guess (PET-MAD or PET-OMat) where that lies near the starting structure, and from the starting structure too where the guess goes far. A few collinear magnetic orders are tried wherever a moment survives, and the relaxation keeps the starting symmetry unless such an order lowers it. All this is at 0 K, for perfectly ordered crystals, without zero-point energy, spin–orbit coupling, a Hubbard U or long-range dispersion forces.", "caveats": ["Its PAW files were made for PBE, and in tests two programs' LDA formation energies typically differed by 0.01 eV per atom, and by 0.02 in oxides."]}, "values": {"volume_Å3_per_atom": 31.92, "density_g_per_cm3": 8.24, "formation_energy_eV_per_atom": -0.091, "band_gap_eV": 0.0, "magnetic_order": "none"}, "structure": {"cell": {"a": 11.58, "b": 6.55, "c": 10.035, "beta": 122.99}, "sites": [["Tl", "4a", 0, 0.0073, 0], ["Tl", "4a", 0.0754, 0.4154, 0.7414], ["Te", "4a", 0.2648, 0.232, 0.5188], ["Te", "4a", 0.2821, 0.3442, 0.1395], ["Te", "4a", 0.3308, 0.0535, 0.8131]], "relaxed_in": "LDA", "starting_structure": "a calculated one from the Materials Project", "before_relaxation": {"space_group": "Cc", "cell": {"a": 12.097, "b": 6.817, "c": 10.457, "beta": 122.33}, "sites": [["Tl", "4a", 0, 0.005, 0], ["Tl", "4a", 0.0784, 0.4161, 0.7489], ["Te", "4a", 0.2714, 0.2302, 0.5261], ["Te", "4a", 0.2907, 0.3603, 0.1401], ["Te", "4a", 0.3293, 0.0441, 0.7971]]}}, "notes_on_the_results": {"notes": ["Relaxed Tl₂Te₃: space group Cc, 10 atoms in the primitive cell, 31.92 Å³ per atom, 8.24 g/cm³", "Neighbours: Tl1 has 7 Te at 3.23 to 3.65 Å and 1 Tl at 3.46 Å [1 more Te at 4.02 Å]. Tl2 has 8 Te at 3.35 to 3.67 Å and 1 Tl at 3.46 Å [1 more Te at 4.07 Å]. Te1 has 3 Te (1 at 2.87, 1 at 2.99 and 1 at 3.17 Å) and 4 Tl at 3.31 to 3.67 Å. Te2 has 2 Te at 2.99 and 3.01 Å and 6 Tl at 3.23 to 3.65 Å. Te3 has 3 Te (1 at 2.87, 1 at 3.01 and 1 at 3.17 Å) and 5 Tl at 3.40 to 3.64 Å.", "DFT ends in this structure both from the starting structure and from a learned potential's guess.", "Formation energy: −0.091 eV per atom, from hcp Tl (space group P6_3/mmc) and trigonal Te (space group P3_121).", "Magnetism: no moments survive from a start with parallel spins.", "Band gap (LDA): none, or under 0.05 eV, as the valence and conduction bands touch or nearly do. They are at most 0.03 eV apart, and the search goes no further. The density of states at the Fermi level, averaged over about 0.1 eV, is under 0.02 per eV per atom."]}, "run_times": {"this_calculation": ["LDA single point, 4 runs (10 atoms): from 6 s (48 k-points, light settings) to 13 s (36 k-points, spin-polarised) on 4 vCPUs (AMD EPYC), summing to 40 s.", "LDA relaxation, 3 runs (10 atoms): from 20 s (36 k-points, 7 steps) to 48 s (63 k-points, 12 steps) on 4 vCPUs (AMD EPYC), summing to 88 s.", "LDA relaxation (10 atoms, 120 k-points, 6 steps): 13 s on 16 vCPUs (AMD EPYC).", "LDA single point with band energies (10 atoms, 72 k-points, bands at 114 k-points): 28 s on 16 vCPUs (Intel Xeon).", "LDA single point with band energies, 3 runs (10 atoms, 72 k-points): from 12 s (bands at 19 k-points) to 18 s (bands at 49 k-points) on 4 vCPUs (AMD EPYC), summing to 43 s.", "Together these used 22 vCPU-minutes."]}}